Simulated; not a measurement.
{"formula": "Ti6AuBi", "space_group": "Pm-3", "property": "relaxed structure and formation energy", "method": {"name": "r²SCAN", "program": "dft", "known_error": "On alloys and other crystals with few anions or none in our tests, it missed measured formation enthalpies by 0.05 eV per atom and volumes by 1.5% on average. Its competing phases and elements may have used any of our builds. Put on one zero, their energies agreed within 0.13 meV per atom in nine of ten, but about one magnetic run in fifty ended in another state."}, "notes": ["A learned potential took the relaxation's first steps, and DFT finished it. No distortion of lower symmetry was looked for, except any that an order of spins or orbitals brings, so the crystal may be unstable against one.", "The values with spin–orbit coupling rest on a further run, with no atom moved and the spins started along c. All the others leave it out.", "The hull is built from a list of measured and predicted phases of these elements, in the same method. Most of those were relaxed by a learned potential and then loosely by DFT, which in a few left the potential's cell as it was.", "In our tests the cohesive energies of 22 transition metals missed by 0.4 eV per atom on average, and a compound carries its elements' errors in proportion.", "Without spin–orbit coupling, which lowers free atoms of Tl, Pb, Bi and Po, the cohesive energy is too high.", "The states at the Fermi level are averaged over about 0.1 eV.", "The formation energy is relative to ω-Ti (lower in r²SCAN than its usual form), fcc Au and rhombohedral Bi.", "Our list of phases has no other structure of this formula, so none was compared."], "caution": "Some of these results are doubtful; see the notes after them.", "values": {"formation_energy_eV_per_atom": -0.272, "energy_above_hull_meV_per_atom": 16, "cohesive_energy_eV_per_atom": 4.5, "band_gap_eV": 0.0, "states_at_fermi_level_per_eV_per_atom": 0.72, "unenhanced_sommerfeld_coefficient_mJ_per_K2_per_mol_of_atoms": 1.7, "density_g_per_cm3": 8.22, "volume_Å3_per_atom": 17.5, "magnetic_order": "antiferromagnetic", "kind_of_order_is_decided_in_this_method": false, "net_moment_μB_per_formula_unit": 0.0, "formation_energy_with_spin_orbit_eV_per_atom": -0.274, "band_gap_with_spin_orbit_eV": 0.0, "states_at_fermi_level_with_spin_orbit_per_eV_per_atom": 0.73, "dimensions_of_bonding": 3, "is_polar": false, "nearest_neighbours_Å": {"Ti–Ti": 2.49, "Ti–Au": 2.88, "Ti–Bi": 2.93}, "neighbours": {"Ti": "10 Ti (1 at 2.49, 1 at 2.70 and 8 at 3.18 Å), 2 Au at 2.88 Å and 2 Bi at 2.93 Å", "Au": "12 Ti at 2.88 Å [distorted icosahedron]", "Bi": "12 Ti at 2.93 Å [icosahedron]"}, "lowest_mixture_of_other_formulas": [{"formula": "Ti3Au", "space_group": "Pm-3n", "share_of_atoms": 0.5, "formation_energy_eV_per_atom": -0.387, "structure_is_from": "the Materials Project"}, {"formula": "Ti3Bi", "space_group": "C2/m", "share_of_atoms": 0.5, "formation_energy_eV_per_atom": -0.189, "structure_is_from": "our own calculations"}], "energy_above_that_mixture_meV_per_atom": 16}, "structure": {"cell": {"a": 5.193}, "sites": [["Ti", "6f", 0.2402, 0, 0.5], ["Au", "1a", 0, 0, 0], ["Bi", "1b", 0.5, 0.5, 0.5]], "relaxed_in": "r²SCAN", "before_relaxation": {"source": "a calculated one from the Open Quantum Materials Database", "space_group": "Pm-3", "cell": {"a": 5.185}, "sites": [["Ti", "6f", 0.2404, 0, 0.5], ["Au", "1a", 0, 0, 0], ["Bi", "1b", 0.5, 0.5, 0.5]]}}, "notes_on_the_results": {"notes": ["The relaxed crystal is itself among the listed phases, one from OQMD.", "The magnetic order is undecided, since the lowest states are too close to rank with confidence. Only some starts reach its moments, and DFT often gives such a metal moments that the real one lacks, so this one's may not be real."]}, "run_times": {"relaxation_and_ground_state": ["The learned potential PET-MAD, first guess at the structure, which DFT may not use (8 atoms): 11 s on 4 vCPUs (Intel Xeon).", "r²SCAN single point, 13 runs (8 atoms): from 6 s (250 k-points, light settings) to 53 s (250 k-points, spin-polarised, light settings) on 4 vCPUs (AMD EPYC), summing to 4.5 min.", "r²SCAN single point, 4 runs (16 atoms, spin-polarised): from 11 s (5×5×5 k-mesh, light settings) to 53 s (7×7×7 k-mesh) on 16 vCPUs, summing to 1.7 min.", "r²SCAN relaxation, 2 runs (8 atoms, 250 k-points, 5 steps): 13 to 14 s each on 4 vCPUs (AMD EPYC).", "r²SCAN relaxation (16 atoms, 5×5×5 k-mesh, spin-polarised, 5 steps): 24 s on 16 vCPUs (AMD EPYC).", "r²SCAN single point with band energies (16 atoms, 7×7×7 k-mesh, bands at 145 k-points, spin-polarised): 36 s on 16 vCPUs (AMD EPYC).", "r²SCAN single point with density of states (16 atoms, 4×4×4 k-mesh, 8×8×8 k-mesh for the density of states, spin-polarised): 27 s on 16 vCPUs (AMD EPYC).", "r²SCAN+SOC single point with density of states (16 atoms, 4×4×4 k-mesh, 8×8×8 k-mesh for the density of states): 3.9 min on 16 vCPUs (AMD EPYC).", "Together these used 2.2 vCPU-hours."]}}